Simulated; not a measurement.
{"formula": "Bi2TeS2", "space_group": "R3m", "property": "point defect", "of": {"defect": "Eu on Bi's site", "site": ["Bi", "3a", 0, 0, 0.2097]}, "method": {"name": "r²SCAN+rVV10 supercell at one k-point, searched from several starting structures in PBEsol, corrected for its size, and set against HSE06's band edges", "program": "VASP 6.6.1, with our DFT code for the band edges and the permittivity, and pydefect 0.10.1 for the correction", "known_error": "Levels of a 4f shell weren't checked against measurement, but in r²SCAN Eu's lay 1.1 and 2.9 eV nearer the valence band, in two crystals, than an empirical model of spectra puts them; formation energies were 0.5 eV off for Schottky and Frenkel pairs, nearly all in halides, and a like calculation of neutral oxygen vacancies was 0.8 eV off."}, "notes": ["Charges from +2 to −2 were calculated, in a supercell of 50 atoms whose images lie 10.9 Å apart. There, at one mean-value k-point, away from Γ, VASP relaxed 20 defect structures with PBEsol, and then, with r²SCAN+rVV10, the best at each charge that the defect held. A relaxation stops, often at its first step in the second functional, once it is predicted to gain under 4 meV more in the first or 8 meV in the second, and that gain is counted. One that runs out of steps may have up to 50 meV left. The size correction (after Kumagai and Oba) uses a static permittivity of 14 to 89 by axis. Of two sites it is on the one that is lowest at a charge of 0, by 0.78 eV in PBEsol. Its other charges were started only there, and on another site its levels may differ.", "Where Eu has a partly filled d or f shell, its levels are less sure, since r²SCAN misplaces such a shell. Spin–orbit coupling is left out, though it is strong in the f shell of Eu.", "The remaining notes are on the crystal's structure and ground state.", "The ground state's two gaps alone don't show whether spin–orbit coupling has inverted the bands.", "Without spin–orbit coupling, the gap in r²SCAN+rVV10 of a compound of Pb, Bi or Po can be far wider than the real one, as it is in PbTe and Bi₂Te₃.", "With spin–orbit coupling a gap in r²SCAN+rVV10 is usually too narrow, unless the bands are inverted, so it needn't be nearer the real one than the gap without."], "caution": "Some of these results are doubtful; see the notes after them.", "values": {"host_band_gap_eV": 1.16, "stable_charges": [0, -1], "transition_levels": [{"charges": "0/-1", "above_valence_band_eV": 0.65, "below_conduction_band_eV": 0.51}], "formation_energy_with_fermi_level_at_valence_band_top_eV": {"+1": 0.74, "0": 0.4, "-1": 1.04, "-2": 2.59}, "formation_energy_with_fermi_level_in_mid_gap_eV": 0.4, "growth_for_these_energies": {"favours_the_defect": "most", "chemical_potentials_from_elements_at_0_K_eV": {"Eu": -4.95, "Bi": -0.7}, "in_equilibrium_with": ["the phases into which the crystal would decompose, in its place", "elemental Te", "solid Bi₂S₃ from the Materials Project", "solid Bi₂Te₂S from the Materials Project", "solid Eu₂BiS₄ from the Materials Project"]}, "unpaired_electrons": {"0": 6, "-1": 7}, "capture_of_a_carrier": {"charge_before": -1, "captures": "hole", "zero_phonon_line_eV": 0.65, "relaxation_energy_eV": 0.13, "mean_phonon_energy_meV": null, "huang_rhys_factor": null, "classical_barrier_to_nonradiative_capture_eV": null, "emission_peak_if_radiative_eV": 0.51, "emission_width_at_300_K_eV": 0.2}}, "structure": {"cell": {"a": 4.135, "c": 29.173}, "sites": [["Bi", "3a", 0, 0, 0], ["Bi", "3a", 0, 0, 0.2097], ["Te", "3a", 0, 0, 0.3957], ["S", "3a", 0, 0, 0.6035], ["S", "3a", 0, 0, 0.829]], "relaxed_in": "r²SCAN+rVV10", "starting_structure": "a calculated one, made by putting other elements into a structure from the Materials Project or the Crystallography Open Database and relaxing it with the learned potential PET-OMat"}, "ground_state": {"method": "r²SCAN+rVV10", "program": "our DFT code", "energy_above_hull_meV_per_atom": 21, "magnetic_order": "none"}, "notes_on_the_results": {"notes": ["Aligned by the mean electrostatic potential, HSE06's valence-band top lies 0.18 eV below r²SCAN+rVV10's, and its conduction-band bottom 0.06 eV above r²SCAN+rVV10's, whose gap is 0.92 eV with the supercell's settings. These values leave out spin–orbit coupling, which narrows the ground state's gap by 0.73 eV. Unless it is said below, a deep level stays put while those edges move, so its depth changes by that edge's shift.", "No positive state was found to be stable in the gap (though the crossing (+1/0) lies only 0.34 eV inside the valence band).", "At a charge of 0, with six unpaired electrons and 94% of the atoms' spin on one Eu, it has 6 S at 2.82 to 2.90 Å, where Bi had 6 S at 2.76 to 2.97 Å. At a charge of −1, with seven unpaired electrons and 97% of the atoms' spin on one Eu, it has 6 S at 2.88 to 2.96 Å, where Bi had 6 S at 2.76 to 2.97 Å.", "These energies put the crystal 21 meV per atom above its competing phases of other formulas, which is within the functional's error, so it is taken as level with them, which narrows the chemical potentials' range or fixes them.", "At a charge of −1 the defect can capture a hole from the valence-band top, which frees 0.65 eV. The atoms then move, by 1.4 amu^½ Å in mass-weighted distance, and give 0.13 eV to phonons, so the emission peaks at 0.51 eV. Of that relaxation, 0.07 eV is the correction for the cell's size, mostly for the ions' polarisation beyond it. The motion and its forces are only those within the cell. They relax too little within the cell for the phonons' energy to be told from noise, but by a classical estimate the band is 0.20 eV wide at half its height at 300 K. As it came, that energy is 22 meV, for a Huang–Rhys factor of 6.0, which is only for information. The two states' parabolas cross 0.49 eV up, which is the classical barrier to capture without light. Any error in HSE06's gap passes into these energies. This isn't the light of a transition within Eu's own d or f shells, which wasn't calculated. With so little relaxation the barrier can't be told from noise either. In our tests in GaN, this method's emission peaks were 0.15 to 0.9 eV too low.", "With the Fermi level less than 0.11 eV below the conduction-band bottom its energy is below zero, so it would form until it had pushed the Fermi level back.", "At a charge of +1, where it isn't stable, the last carriers may be the band's own, which only so small a cell holds near the defect. Each charge's spin was set by Hund's rule. An electron that might trap itself beside it wasn't sought. Only the nearest neighbours are listed, so longer bonds may be left out."]}, "run_times": {"this_property": ["Our DFT code, r²SCAN single point, 2 runs (5 atoms): 4 s (100 k-points) and 9 s (338 k-points) on 4 vCPUs.", "Our DFT code, r²SCAN single point with band energies, 3 runs (5 atoms): from 5 s (200 k-points, bands at 7 k-points) to 20 s (200 k-points, bands at 104 k-points) on 4 vCPUs (Intel Xeon), summing to 31 s.", "Our DFT code, HSE06 single point with band energies (5 atoms, 121 k-points, bands at 4 k-points): 70 s on 16 vCPUs (Intel Xeon).", "Our DFT code, r²SCAN DFPT Γ-point phonons, permittivity and Born charges with their ground state (5 atoms, 200 k-points, 675-point k-mesh for the density and further k-points of its own for the field's response): 1.7 min on 4 vCPUs (AMD EPYC).", "pydefect, finite-size charge corrections, 21 runs: 2 to 3 s each on 4 vCPUs (AMD EPYC), summing to 56 s.", "Its runs, timed or not, include those on the perfect crystal, and any on an element, but not those behind its hull of competing phases."]}}